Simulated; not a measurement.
{"material": "a (100) superlattice of rutile TiO₂ and SiO₂, with 1 and 1 planes of cations in turn, stress-free", "wanted": "its permittivity, soft modes and gap, as a capacitor's dielectric", "series": ["a (100) superlattice of rutile TiO₂ and another oxide, with 1 and 1 planes of cations in turn, stress-free: that oxide changes", "a (hkl) superlattice of rutile TiO₂ and SiO₂, with 1 and 1 planes of cations in turn, stress-free: the layers' plane changes", "a (100) superlattice of rutile TiO₂ and SiO₂, stress-free: the number of planes of each changes"], "method": "Plane-wave PAW DFT in VASP 6.6.1 (a patched build, r10), at 0 K and without spin, in a neutral periodic cell, Ti₂Si₂O₈. It has a cutoff of 600 eV, mostly the GW potentials, a correction for Pulay stress, and 24 k-points, moved a quarter of a step off Γ. The learned potential PET-MAD searched for distortions from 34 shaken starts, and PBEsol relaxed its lowest minimum. Each functional relaxed the atoms and the lattice itself, and went on downhill wherever a vibration at Γ was unstable, alone or with a strain, whose stiffness was taken from the learned potential. So only distortions with this cell's period were tried. Force constants are by central differences: along all 33 directions in PBEsol, and along the soft and polar ones (7 in r²SCAN+rVV10 and 7 in the LDA) in the others, with PBEsol's between the rest. Optical permittivities and Born charges are by perturbation theory, which VASP doesn't have for meta-GGAs. So each permittivity that is labelled r²SCAN+rVV10 has that functional's structure and forces, but PBEsol's optical part and Born charges on that structure. For fields of 1 MV/cm, the atoms are relaxed at fixed strain under the field's forces on their zero-field Born charges, with the symmetry that the field leaves. Gaps are on a finer mesh through Γ. A hybrid's is for the r²SCAN+rVV10 structure, as PBEsol's gap there plus the hybrid's change from it on a coarse mesh. The dielectric-dependent hybrid is PBE0 with its share of exact exchange set to 1 over PBEsol's mean optical permittivity there.", "definitions": "Permittivities are relative and at fixed strain, for one domain with classical ions at 0 K, and have no part from moving walls, hopping defects or carriers. a, b and c are the conventional axes of the ideal rutile structure, as this cell deforms them. Where it shears them, values along a, b and c are along the three perpendicular directions that lie nearest to them. A mean is a third of the trace. A numerical range is for every force constant being 0.1 eV/Å² stiffer or softer, and a permittivity is given as over a value where a direction that carries a dipole is too flat to resolve. The permittivity between two fields is the change in electric displacement over the change in field, each applied to the relaxed cell. An axis's soft mode is the lowest transverse vibration that gives at least a tenth of the ions' permittivity along it, or else the one that gives most. Where several give about a tenth, a slight change in the forces can change which that is. A negative frequency is an imaginary one. A polar distortion is one that allows a polarisation which the ions on their ideal sites wouldn't, and may be only a dopant's off-centring. Shifts are from the nearest ideal sites, less the anions' mean shift. Their polarisation has no part from the electrons, and includes that of the atoms that move around a dopant or vacancy, which isn't ferroelectricity. Space groups hold within 0.012 Å, and coordinations are Hoppe's effective ones. A cell's framework is the bonds of the cations on Ti's sites, up to 1.3 times each one's mean length. The cell counts as its phase while it keeps most of the ideal framework's bonds, gains few others, and keeps roughly its shape, so it may be tilted, distorted, or rebuilt around a dopant.", "known_errors": ["Against measurements, where the first method is judged by marks that were set beforehand. In these checks alone, a cell with any polar distortion counts as having a 1/ε of 0, since none of the measured crystals is ferroelectric.", "1/ε of rutile, anatase, SnO₂ and GeO₂ at room temperature, in r²SCAN+rVV10, PBEsol and the LDA: 7 values are off by a mean 27%, 31% and 21%, or with signs −23%, −31% and −19% (mark 20%). That misses.", "1/ε of rutile, titanates and BaZrO₃ under 50 K, in r²SCAN+rVV10, PBEsol and the LDA: 6 values are off by a mean 32%, 49% and 31%, or with signs −27%, −49% and −2.7% (mark 20%). That misses.", "1/ε between undoped oxides or their axes, in r²SCAN+rVV10, PBEsol and the LDA: 20 changes are off by 23%, 24% and 26% of their mean size (mark 50%); the sign is right in 20, 20 and 20 of 20 (mark 80%). That passes. Scored again afterwards, with each polar cell's own permittivity: 20 changes are off by 24%, 26% and 26% of their mean size; the sign is right in 20, 19 and 20 of 20.", "SrTiO₃'s permittivity between ±1 MV/cm at room temperature, from a fit that is probably extrapolated, and which of two directions in rutile a field lowers more, in r²SCAN+rVV10, PBEsol and the LDA: 1 value is off by 39%, 54% and 17%, or with signs 39%, 54% and 17% (mark 30%); the sign is right in 1, 1 and 1 of 1 (mark 100%). That misses.", "Undoped oxides' soft modes at room temperature, in r²SCAN+rVV10, PBEsol and the LDA: 11 values are off by a mean 17%, 27% and 15%, or with signs −14%, −27% and −9% (mark 15%). That misses.", "Undoped oxides' lattice constants at room temperature, in r²SCAN+rVV10, PBEsol and the LDA: 12 values are off by a mean 0.2%, 0.3% and 1.2%, or with signs −0.2%, −0.3% and −1.2% (mark 0.5%). That passes.", "Undoped oxides' optical permittivity, which for the first method is PBEsol's on its structure, in r²SCAN+rVV10, PBEsol and the LDA: 7 values are off by a mean 15%, 16% and 15%, or with signs 15%, 16% and 15% (mark 10%). That misses.", "Undoped oxides' gaps, mostly optical ones, in HSE06, the dielectric-dependent hybrid, r²SCAN+rVV10, PBEsol and the LDA: 18 values are off by a mean 8%, 6%, 29%, 42% and 40%, or with signs −2.6%, 3.0%, −29%, −42% and −40% (mark 10%); 11 changes are off by 38%, 20%, 38%, 48% and 43% of their mean size (mark 50%); the sign is right in 10, 11, 10, 9 and 10 of 11 (mark 80%). That passes.", "No superlattice has a check against measurements.", "Undoped rutile TiO₂ is much too soft here. Its permittivity in r²SCAN+rVV10 is about 270 along a and 440 along c, against a measured 90 and 167 at room temperature, and 115 and 251 at 4 K (Samara and Peercy). So it probably turns polar too readily with strain or dopants. In PBEsol even the stress-free crystal distorts, by its vibration at (½, ½, ¼), which the real one doesn't.", "A ferroelectric cell's permittivity is that of one frozen domain. So a dopant or strain that makes it more polar can lower it here, and yet raise it at room temperature, by bringing the Curie point nearer. No such permittivity has a check against measurements.", "A finer k-mesh moved a soft mode's force constant by up to 0.1 eV/Å² in rutile, anatase and SrTiO₃, which is about 3% of a permittivity of 100, and 30% of one of 1,000. Equivalent axes can differ by as much. Four cases were repeated whole on finer meshes, which moved their gaps by under 1%.", "In the first 63 repeats in Quantum ESPRESSO, with other potentials, PBEsol's 1/ε differed by a median 3%. Soft crystals differed more: KTaO₃'s permittivity was about 330 here and 2,500 there, and BaO's 109 and 75.", "The learned potential slightly favours polar forms. Of the first 135 cells that were searched again from another seed, two ended lower, by 1 and 4 meV per formula unit. "], "static_permittivity_normal_to_the_layers": {"r²SCAN+rVV10": 26.2, "PBEsol": 27.3, "LDA": 25.0}, "static_permittivity_along_a_b_c": {"r²SCAN+rVV10": [26.3, 26.3, 126], "PBEsol": [27.4, 27.4, 422], "LDA": [25.1, 25.1, 207]}, "mean_static_permittivity": {"r²SCAN+rVV10": 59.6, "PBEsol": 159, "LDA": 85.6}, "principal_static_permittivities": {"r²SCAN+rVV10": [19.1, 33.5, 126], "PBEsol": [20.7, 34.1, 422], "LDA": [19.0, 31.2, 207]}, "optical_permittivity_along_a_b_c": {"PBEsol on the r²SCAN+rVV10 structure": [5.29, 5.29, 6.55], "PBEsol": [5.27, 5.27, 6.56], "LDA": [5.25, 5.25, 6.56]}, "normal to the layers": {"static_permittivity's_numerical_range": {"r²SCAN+rVV10": [26.0, 26.5], "PBEsol": [27.1, 27.5], "LDA": [24.8, 25.2]}, "permittivity_between_fields_of_±1_MV_per_cm": {"r²SCAN+rVV10": 26.2, "PBEsol": 27.3, "LDA": 25.0}, "polarisation_gained_in_each_field_uC_per_cm2": {"r²SCAN+rVV10": [2.23, 2.23], "PBEsol": [2.33, 2.33], "LDA": [2.13, 2.13]}, "energy_stored_in_each_field_J_per_cm3": {"r²SCAN+rVV10": [1.12, 1.12], "PBEsol": [1.16, 1.16], "LDA": [1.06, 1.06]}}, "soft_mode_along_a_b_c_per_cm": {"r²SCAN+rVV10": [261, 261, 129], "PBEsol": [253, 253, 71], "LDA": [268, 268, 104]}, "its_share_of_the_ions'_permittivity": {"r²SCAN+rVV10": [0.59, 0.59, 0.89], "PBEsol": [0.57, 0.57, 0.97], "LDA": [0.55, 0.55, 0.94]}, "the_cell's_lowest_and_highest_optical_vibration_per_cm": {"PBEsol": [71, 848]}, "gap_eV": {"r²SCAN+rVV10": 1.48, "PBEsol": 1.08, "LDA": 1.04, "HSE06": 2.7, "dielectric-dependent hybrid": 2.73}, "dielectric-dependent_hybrid's_share_of_exact_exchange": 0.175, "space_group": {"r²SCAN+rVV10": "Cmmm", "PBEsol": "Cmmm", "LDA": "Cmmm"}, "a_b_c_A": {"r²SCAN+rVV10": [4.413, 4.413, 2.787], "PBEsol": [4.431, 4.431, 2.783], "LDA": [4.396, 4.396, 2.767]}, "angles_deg": {"r²SCAN+rVV10": [90.0, 90.0, 89.4], "PBEsol": [90.0, 90.0, 89.5], "LDA": [90.0, 90.0, 89.5]}, "volume_per_formula_unit_A3": {"r²SCAN+rVV10": 27.13, "PBEsol": 27.32, "LDA": 26.73}, "mean_polar_shift_of_Ti_along_a_b_c_A": {"r²SCAN+rVV10": [0.0, 0.0, 0.0], "PBEsol": [0.0, 0.0, 0.0], "LDA": [0.0, 0.0, 0.0]}, "what_explains_them_in_r²SCAN+rVV10": {"by_element": {"Ti": {"mean_bond_A": 1.933, "shortest_bond_A": 1.911, "coordination": 5.9, "largest_shift_A": 0.0, "mean_PBEsol_born_charge_along_a_b_c_e": [4.5, 4.5, 7.55]}, "Si": {"mean_bond_A": 1.802, "shortest_bond_A": 1.795, "coordination": 6.0, "largest_shift_A": 0.0, "mean_PBEsol_born_charge_along_a_b_c_e": [5.09, 5.09, 4.19]}, "O": {"largest_shift_A": 0.1, "mean_PBEsol_born_charge_along_a_b_c_e": [-2.4, -2.4, -2.94]}}, "framework's_bonds": {"ideal": 24, "lost": 0, "new": 0}, "valence_edge": {"over_the_mean_potential_at_the_oxygen_cores_eV": 123.2, "elements'_shares": {"O": 0.99}}, "conduction_edge": {"over_the_mean_potential_at_the_oxygen_cores_eV": 124.68, "elements'_shares": {"Ti": 0.83, "O": 0.1, "Si": 0.06}}}, "changes": {"from": "rutile TiO₂, stress-free", "1000 over the mean static permittivity": {"r²SCAN+rVV10": 13.7, "PBEsol": 4.2, "LDA": 7.6, "methods_agree_on_the_sign": "yes"}, "the gap, in eV": {"r²SCAN+rVV10": -0.73, "PBEsol": -0.79, "LDA": -0.8, "HSE06": -0.7, "dielectric-dependent hybrid": -0.27, "methods_agree_on_the_sign": "yes"}}, "r²SCAN+rVV10_structure": {"cell_A": [[4.413, 0.024, 0.0], [0.024, 4.413, 0.0], [0.0, 0.0, 5.573]], "fractional_positions": {"Ti": "0.0000 0.0000 0.0000; 0.0000 0.0000 0.5000", "Si": "0.5000 0.5000 0.2500; 0.5000 0.5000 0.7500", "O": "0.3169 0.3169 0.0000; 0.6831 0.6831 0.0000; 0.2107 0.7893 0.2500; 0.7893 0.2107 0.2500; 0.3169 0.3169 0.5000; 0.6831 0.6831 0.5000; 0.2107 0.7893 0.7500; 0.7893 0.2107 0.7500"}}, "run_times": ["a search with the learned potential PET-MAD (12 atoms): 37 s on 16 vCPUs (AMD EPYC).", "PBEsol relaxation in VASP, 2 runs (12 atoms): 27 to 69 s each on 16 vCPUs (AMD EPYC, Intel Xeon).", "PBEsol forces on displaced atoms in VASP (12 atoms): 301 s on 16 vCPUs (AMD EPYC).", "r²SCAN+rVV10 relaxation in VASP (12 atoms): 316 s on 16 vCPUs (AMD EPYC).", "PBEsol permittivity and Born charges by perturbation theory in VASP, 2 runs (12 atoms): 176 to 214 s each on 16 vCPUs (AMD EPYC).", "r²SCAN+rVV10 forces on displaced atoms in VASP (12 atoms): 752 s on 16 vCPUs (AMD EPYC).", "r²SCAN+rVV10 relaxation under constant forces in VASP (12 atoms): 278 s on 16 vCPUs (AMD EPYC).", "r²SCAN+rVV10 levels on a fine mesh in VASP (12 atoms): 233 s on 16 vCPUs (AMD EPYC).", "PBEsol relaxation under constant forces in VASP (12 atoms): 51 s on 16 vCPUs (AMD EPYC).", "PBEsol levels on a fine mesh in VASP, 2 runs (12 atoms): 135 to 144 s each on 16 vCPUs (AMD EPYC).", "LDA relaxation in VASP (12 atoms): 80 s on 16 vCPUs (AMD EPYC).", "LDA forces on displaced atoms in VASP (12 atoms): 211 s on 16 vCPUs (AMD EPYC).", "LDA permittivity and Born charges by perturbation theory in VASP (12 atoms): 196 s on 16 vCPUs (Intel Xeon).", "LDA relaxation under constant forces in VASP (12 atoms): 47 s on 16 vCPUs (AMD EPYC).", "LDA levels on a fine mesh in VASP (12 atoms): 67 s on 16 vCPUs (Intel Xeon).", "HSE06 single point in VASP (12 atoms): 304 s on 32 vCPUs (AMD EPYC).", "dielectric-dependent hybrid single point in VASP (12 atoms): 147 s on 32 vCPUs (Intel Xeon)."]}